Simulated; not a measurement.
{"step": "iPr-amd* → CH3CH(CH3)NC(CH3)NC(CH3)CH3* + H*", "abbreviations": {"iPr-amd": "N,N'-diisopropylacetamidinate, C8H17N2"}, "face": "δ-Ni₂Si(100)", "about": "Part of a network of reactions for the thermal atomic layer deposition of Ni2Si on itself. The slab was cut from the crystal at rev-vdW-DF2's lattice (a = 5.016, b = 3.715, c = 7.040 Å), and is 6.9 Å thick, with its lowest 44% of atoms held and Ni outermost. In rev-vdW-DF2 it had the lowest surface energy, by only 1 to 3%, of 57 endings of 9 low-index faces that aren't polar, each in its smallest cell, at chemical potentials midway between those of the film's equilibria with its two neighbouring solids. In rev-vdW-DF2's tests of this slab with Cl, CO and an adatom, a finer k-mesh than the energies' moved an energy of adsorption by up to 0.007 eV (0.5%), a wider cell (where the site was the same) by 0.009 eV (0.7%), and more held layers by 0.07 eV (5.0%), where the percentages are of those energies' mean size. The film is taken to be this form of the crystal, though it may grow in another, or be amorphous.", "method": "Plane-wave PAW DFT in our DFT code. rev-vdW-DF2 made the structures and vibrations, from starts that learned potentials proposed, and r²SCAN+rVV10, optB88-vdW and RPBE are single points on those structures. optB88-vdW is close kin to rev-vdW-DF2, so their agreement shows little, and RPBE has no dispersion, so it binds large fragments too weakly. A star marks what is adsorbed. Each fragment is alone in its cell on a clean face, where a film that grows is crowded and rough. Energies are electronic, with no zero-point energy unless they say so. The slab is Ni72Si36, with its lowest 48 atoms held, in a cell of 1.57 nm² by 25 Å, with a dipole correction. Its k-mesh is 2×2 shifted for structures and 2×2 shifted for energies, which are extrapolated from a Gaussian smearing of 0.2 eV. Each energy had a search for lower electronic states. rev-vdW-DF2's also tested for a magnet, and the other methods have spin only where it found one. Wavenumbers are with the slab held still, so by the reduced mass the stretch of a bond to one of its atoms is too low, by up to about half where that atom is much the lighter. Reactants and products are each at their lowest found, and apart, from runs that aren't among those timed here. Atoms count as bonded within 1.22 times the sum of their covalent radii plus 0.1 Å, and hollows of different stacking aren't told apart.", "search": "The learned potential PET-MAD began 18 scans and 40 guesses with the bonds half made, and refined the lowest, which it also tried at 24 other places. Another learned potential climbed from 32 copies of the lowest tops. DFT tried 4 of the lowest paths, and a lower one may exist. Moves between sites and conformers are taken to be faster than the step. One calculator jumped between all these structures, which is the likely cause of any warning on its trajectory's energy.", "known_errors": ["Against 15 barriers of small molecules on Ru, Rh, Ir and NiAl, derived from measurements (three are those of functionals that match molecular beams, one of them RPBE), the mean absolute error was 0.41 eV (46% of the mean size) in rev-vdW-DF2, 0.50 (55%) in r²SCAN+rVV10, 0.35 (39%) in optB88-vdW and 0.16 (18%) in RPBE. On average rev-vdW-DF2 put the 7 from the gas 0.56 eV (77%) too low, the 5 splittings on the surface 0.29 eV (31%) too low and the 3 recombinations 0.28 eV (22%) too high. In rev-vdW-DF2, 29 differences between them of over 0.2 eV (0.87 on average) were 58% off, and 86% had the right sign. So rev-vdW-DF2 missed our pass mark (0.2 eV and 25%, with differences under 50% off and 85% right in sign). RPBE met it. Trends between faces are barely tested. No measured case had a halogen, a precursor or a large ligand, or was on Mo or a silicide.", "A random 162 steps were searched again on PET-MAD alone, about three times as hard and from another seed. In rev-vdW-DF2 its top was over 0.1 eV lower (about 14% of a typical barrier) in 24, and that much higher in 11. Only 10 of the lower ones were converged saddles that lead to the products, and those were at most 0.5 eV lower.", "As a test of the program alone, VASP made r²SCAN+rVV10 single points on the same structures for 1099 steps of smaller fragments without spin. Its barriers differed from our DFT code's by a mean 0.004 eV (0.6% of their mean size), and by at most 0.03."], "outcome": "The top is a saddle that was converged on DFT's forces, with a negative curvature along its mode. DFT relaxations from its two sides gave the structures before and after it. Those could stop at 0.05 eV/Å, so either may be a shelf and no true minimum.", "top_above_the_reactants_eV": {"rev-vdW-DF2": 0.95, "r²SCAN+rVV10": 0.83, "optB88-vdW": 1.12, "RPBE": 0.93, "range": "0.29 eV, 30% of their mean size (0.29 eV without RPBE)"}, "reaction_energy_eV": {"rev-vdW-DF2": 0.19, "r²SCAN+rVV10": 0.11, "optB88-vdW": 0.34, "RPBE": 0.17, "range": "0.23 eV, 114% of their mean size (0.23 eV without RPBE)", "signs": "agree"}, "rates": {"about": "By transition-state theory, at kT/h over the highest in free energy of the top and the two sides, with no tunnelling, diffusion or count of equivalent paths. Where two fragments meet, a constant is per site, and is to be multiplied by both coverages. The adsorbate's atoms vibrate harmonically on a rigid slab, with imaginary modes and those under 50 cm⁻¹ raised to that, which understates the entropy of what is loosely bound.", "°C": [200, 300, 400], "forward": {"rev-vdW-DF2_zero_point_change_to_the_top_eV": -0.19, "rev-vdW-DF2_prefactor_over_the_top_at_300_°C_per_s": "1.1e+13", "log10_rate_constant_per_s": {"rev-vdW-DF2": [4.9, 6.4, 7.4], "r²SCAN+rVV10": [6.1, 7.4, 8.3], "optB88-vdW": [3.0, 4.8, 6.1], "RPBE": [5.0, 6.5, 7.5], "range": [3.1, 2.6, 2.2], "range_without_RPBE": [3.1, 2.6, 2.2]}}, "backward": {"rev-vdW-DF2_zero_point_change_to_the_top_eV": -0.01, "rev-vdW-DF2_prefactor_over_the_top_at_300_°C_per_s": "6.0e+12", "log10_rate_constant_per_s": {"rev-vdW-DF2": [4.8, 6.2, 7.2], "r²SCAN+rVV10": [5.1, 6.5, 7.4], "optB88-vdW": [4.5, 6.0, 7.0], "RPBE": [4.7, 6.1, 7.1], "range": [0.6, 0.5, 0.4], "range_without_RPBE": [0.6, 0.5, 0.4]}}}, "in_rev-vdW-DF2": {"apart": {"iPr-amd*": "N to 1 Ni; N to 1 Ni and 1 Si", "CH3CH(CH3)NC(CH3)NC(CH3)CH3*": "C to 1 Ni; N to 1 Ni (×2)", "H*": "H to 2 Ni"}, "along_the_path": {"before": {"eV_against_the_top_on_the_structures_mesh": -0.58, "parting_C18–H19_Å": 1.11, "bonded": "N to 1 Ni (×2)"}, "top": {"eV_against_the_top_on_the_structures_mesh": 0.0, "parting_C18–H19_Å": 1.49, "bonded": "N to 1 Ni (×2); C to 1 Ni; H to 1 Ni"}, "after": {"eV_against_the_top_on_the_structures_mesh": -0.43, "parting_C18–H19_Å": 2.51, "bonded": "N to 1 Ni (×2); C to 1 Ni; H to 2 Ni"}}, "at_the_top": {"bonds_to_the_slab_Å": {"N6–Ni(s)": [1.95], "N17–Ni(s)": [1.91], "C18–Ni(s)": [2.15], "H19–Ni(s)": [1.64]}, "own_bonds_Å": {"C1–C5": 1.52, "C5–N6": 1.32, "N6–C7": 1.49, "C7–C9": 1.53, "C7–C13": 1.53, "C5–N17": 1.36, "N17–C18": 1.4, "C18–C20": 1.52, "C18–C24": 1.53}, "bader_charge_e": -0.35, "bader_charges_e": {"C1": 0.02, "C5": 1.03, "N6": -1.08, "C7": 0.34, "C9": 0.02, "C13": 0.01, "N17": -1.1, "C18": 0.34, "C20": 0.02, "C24": 0.02}, "work_function_eV": {"clean": 4.96, "with_it": 3.87}, "d_band_centre_of_the_bonded_atoms_when_clean_eV": -1.34, "largest_move_of_a_slab_atom_Å": 0.32, "wavenumbers_cm-1": "836i 49 51 60 83 86 151 162 168 185 208 228 238 243 261 269 281 300 314 375 413 448 482 490 527 559 672 741 785 815 873 890 915 921 936 975 994 1010 1037 1071 1103 1110 1156 1172 1226 1284 1314 1332 1346 1348 1352 1354 1362 1384 1409 1410 1416 1429 1431 1432 1437 1440 1451 1483 1502 2754 2902 2937 2938 2950 2957 2968 2982 3003 3004 3009 3010 3026 3026 3033 3063", "structure_Å": "C1 0.00 0.00 4.09; H2 -0.04 0.96 4.62; H3 0.93 -0.51 4.36; H4 -0.83 -0.63 4.46; C5 -0.10 0.17 2.58; N6 -1.13 0.75 2.01; C7 -2.30 1.06 2.88; H8 -1.96 1.06 3.92; C9 -3.38 -0.01 2.73; H10 -2.97 -1.02 2.90; H11 -4.19 0.17 3.46; H12 -3.82 0.01 1.73; C13 -2.86 2.47 2.65; H14 -2.07 3.22 2.58; H15 -3.54 2.73 3.47; H16 -3.45 2.51 1.71; N17 0.91 -0.45 1.92; C18 2.28 -0.26 2.18; H19 2.89 0.14 0.89; C20 3.07 -1.47 2.64; H21 4.13 -1.38 2.35; H22 3.03 -1.53 3.74; H23 2.66 -2.39 2.22; C24 2.70 1.06 2.83; H25 2.53 1.01 3.92; H26 3.77 1.24 2.67; H27 2.13 1.90 2.41; Ni(s) -1.25 1.14 0.10; Ni(s) 1.64 -0.63 0.16"}}, "notes": ["Whatever has over nine atoms other than H is in a wider cell than the rest. Each energy is taken against its own cell's clean slab."], "run_times": ["a search for a fragment's poses with the learned potential PET-MAD (135 atoms): 1,458 s on 16 vCPUs (Intel Xeon).", "a search for a step's saddles with the learned potential PET-MAD (135 atoms): 822 s on 16 vCPUs (AMD EPYC).", "rev-vdW-DF2 search for a saddle and its ends in our DFT code, with the learned potential PET-MAD choosing the steps, 2 runs (135 atoms): 984 to 1,555 s each on 16 vCPUs (AMD EPYC, Intel Xeon).", "rev-vdW-DF2 relaxation of a slab in our DFT code (108 atoms): 70 s on 16 vCPUs (AMD EPYC).", "rev-vdW-DF2 single point on a slab in our DFT code, with a search for lower electronic states, 3 runs (108 to 135 atoms): 65 to 739 s each on 16 vCPUs (AMD EPYC, Intel Xeon).", "r²SCAN+rVV10 single point on a slab in our DFT code, with a search for lower electronic states, 2 runs (108 to 135 atoms): 272 to 293 s each on 16 vCPUs (AMD EPYC).", "optB88-vdW single point on a slab in our DFT code, with a search for lower electronic states, 2 runs (108 to 135 atoms): 76 to 140 s each on 16 vCPUs (AMD EPYC, Intel Xeon).", "RPBE single point on a slab in our DFT code, with a search for lower electronic states, 2 runs (108 to 135 atoms): 50 to 70 s each on 16 vCPUs (AMD EPYC).", "searches for saddles and their ends with a learned potential, and not DFT (135 atoms): 25 s on one shared H100.", "rev-vdW-DF2 force constants of an adsorbate by finite differences in our DFT code, 5 runs (135 atoms): 881 to 1,954 s each on 16 vCPUs (AMD EPYC, Intel Xeon)."]}